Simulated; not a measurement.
{"material": "amorphous SiO₂/largely crystalline HfO₂ with an oxide layer of 75% Pb and 25% Sc", "family": "dipole layers between amorphous silica and largely crystalline hafnia", "design": {"dopant": "Sc", "codopant": "Pb", "share": 75}, "added_cations_1e14_per_cm2": {"Pb": 5.44, "Sc": 1.81}, "method": "Learned potentials made this structure. NEP89 quenched the two films, and PET-MAD relaxed them, and then, with every mass set to 25 u, melted the middle of the stack at 5000 K, held it at 3200 K for 4.5 ps, cooled it to 1400 K in 9 ps and then to 100 K, and relaxed it. r²SCAN at 500 eV (PAW, Γ point, dipole correction) then relaxed it for up to 12 steps, towards 0.12 eV/Å. Atoms tagged 0 stayed where the potentials put them, and those tagged 2 moved as one body. The undoped stacks' and crystalline oxides' values were calculated beforehand in the DFT code, with the same PAW files. A threshold shift is the vacuum step of a blank, which is the same stack with a layer of HfO₂, less this stack's.", "check_against_measurements": "This method missed its check: for six elements, differences between mean shifts were 0.32 V off, where 0.25 was allowed and predicting no change gives 0.44. That supports a large change's direction, and not its size. The other quantities are unchecked. No measured shift was compared for Pb. Measured with Sc alone, in other stacks: −0.05 V for a whole film of its oxide, with fixed charge taken out (Adachi et al., ECS Transactions 11(4), 157, 2007).", "limits": "There is no silicon channel, gate metal or fixed charge, and the layer was put at the interface by hand. The potentials have no explicit long-range electrostatics. PET-MAD's energies favour large dipoles more than r²SCAN's do, so it probably exaggerates differences between layers. The slab's free faces can set its gap. The melt's height is fixed by an assumed volume for each oxide, which the added thickness mostly repeats.", "note": "This is one small glass. Its step scatters from glass to glass by 0.6 to 1.2 V, depending on the layer, so only the mean of many is a prediction. A state's shares are as the DFT code divides it among the atoms, and another division would give other shares.", "zero_of_the_shifts": "The blank only adds HfO₂ to HfO₂, which should shift nothing, yet its vacuum step lies 0.26 ± 0.05 V from that of the stack with no layer, for an unknown cause. So the zero of these shifts is unsure by about that much, and those from the blank were mostly more negative than the measured ones.", "threshold_shift_of_all_cells_V": {"mean": -0.781, "standard_error": 0.069, "cells": 127, "mean_from_the_stack_with_no_layer": -0.507}, "r2SCAN": {"vacuum_step_hafnia_less_silica_eV": -0.755, "slab_gap_eV": 3.69, "highest_filled_state_shares": {"O": 0.94, "Si": 0.0, "Hf": 0.05, "Pb": 0.0, "Sc": 0.0}, "lowest_empty_state_shares": {"O": 0.41, "Si": 0.02, "Hf": 0.05, "Pb": 0.51, "Sc": 0.01}, "threshold_shift_V": -0.615, "largest_force_left_eV_per_angstrom": 0.092, "dopants": {"Pb": {"effective_coordination_number": 3.23, "oxygen_bond_angstrom": 2.329, "share_of_its_oxygens_on_Si": 0.4, "share_of_its_oxygens_on_Hf": 0.67}, "Sc": {"effective_coordination_number": 5.37, "oxygen_bond_angstrom": 2.109, "share_of_its_oxygens_on_Si": 0.08, "share_of_its_oxygens_on_Hf": 1.0}}, "Si_O_Si_bridges": 43, "oxygens_on_one_Si": 10, "O_O_bonds": 0}, "structure_from_the_learned_potentials": {"cell_angstrom": [10.5, 10.5, 29.0], "elements": "O O Si O O O O Si Si O O Si O O O Si O O Si Si Si O O Si O O O Si O O Si Si O O O O O Si Si O O O Si Si O O Si O O Si O O O O O O O O O Si O Si Si O O O O Si Si O O Si Hf O O O Hf Hf O O O Hf O Hf O Hf Hf O O Hf Hf O O O O Hf O O O O Hf Hf O Hf Hf O O O O O O O O O Hf Hf Hf Hf O O O O O Hf O O Hf O O O O Hf O O O Hf Hf O O O Hf O O O Pb O O Pb Sc Pb O O Pb Pb Sc O O O O O Pb", "tags": "10001011101011000110110111110011001110110101000100010101111001010000100011221212111121222222212221121212211211221112122212211111111212221122122111111111111111111", "positions_angstrom": [[9.999, 3.229, 9.635], [0.514, 7.755, 7.81], [7.578, 5.099, 5.849], [5.448, 2.96, 7.203], [7.727, 9.984, 10.425], [6.96, 9.418, 5.631], [9.146, 8.147, 11.917], [9.108, 4.529, 10.052], [2.547, 0.624, 9.128], [1.35, 4.02, 5.264], [0.738, 9.497, 12.627], [0.034, 3.964, 6.249], [1.305, 1.594, 8.962], [0.618, 1.395, 13.617], [3.249, 5.728, 5.494], [6.077, 6.374, 8.102], [7.47, 6.648, 5.275], [9.708, 5.91, 9.379], [10.312, 1.664, 9.561], [3.808, 7.034, 6.259], [6.254, 3.393, 10.126], [7.619, 4.005, 9.548], [5.039, 7.69, 5.43], [4.476, 3.767, 16.973], [10.35, 7.494, 14.243], [6.792, 9.283, 12.822], [6.395, 1.768, 10.234], [5.283, 5.749, 11.162], [6.71, 7.757, 7.535], [0.316, 5.029, 7.44], [6.498, 0.226, 9.612], [10.454, 0.464, 12.536], [4.504, 6.445, 7.633], [2.979, 3.756, 7.336], [2.736, 7.523, 18.169], [2.822, 0.272, 10.684], [9.099, 4.715, 11.625], [4.164, 3.02, 8.16], [0.115, 7.985, 12.691], [8.867, 0.116, 12.818], [4.05, 3.232, 5.012], [1.841, 6.192, 9.438], [5.555, 2.891, 5.596], [8.088, 9.429, 11.934], [9.461, 0.794, 8.443], [3.743, 1.508, 8.568], [9.966, 0.881, 6.913], [5.184, 9.886, 10.083], [0.534, 10.145, 6.6], [2.902, 4.169, 5.744], [2.411, 9.718, 8.34], [5.94, 6.245, 9.723], [6.595, 4.036, 5.084], [5.915, 4.228, 11.502], [0.008, 2.388, 6.636], [4.047, 9.602, 12.614], [5.922, 6.641, 12.322], [3.225, 8.171, 10.542], [1.227, 7.027, 11.924], [0.559, 6.25, 8.451], [9.084, 4.483, 5.683], [3.883, 9.565, 11.02], [1.488, 8.949, 7.254], [4.808, 3.751, 9.431], [8.576, 0.774, 6.103], [6.12, 1.372, 5.421], [6.996, 5.216, 7.384], [7.029, 0.372, 6.357], [2.446, 6.789, 10.824], [2.605, 8.134, 6.368], [6.599, 0.377, 7.982], [6.583, 7.89, 5.911], [2.202, 2.029, 18.564], [2.951, 5.826, 20.199], [6.505, 5.563, 23.98], [1.586, 0.315, 22.174], [1.8, 5.603, 18.476], [2.697, 9.062, 22.456], [3.714, 2.301, 17.079], [9.363, 3.813, 21.976], [8.388, 3.861, 18.376], [7.135, 3.822, 15.826], [5.136, 4.046, 15.524], [9.666, 4.003, 19.861], [4.063, 2.065, 23.944], [9.373, 7.249, 16.282], [0.111, 0.311, 23.561], [4.116, 0.315, 21.98], [9.312, 2.064, 23.936], [2.7, 2.064, 22.465], [7.947, 5.562, 22.452], [9.31, 5.567, 23.932], [6.507, 9.058, 23.981], [7.669, 2.066, 16.481], [1.254, 2.063, 23.988], [5.362, 0.309, 23.565], [4.114, 3.812, 21.981], [8.393, 7.375, 18.202], [8.212, 8.862, 16.119], [6.833, 3.81, 22.173], [1.734, 9.279, 18.569], [5.36, 7.309, 23.559], [5.274, 1.0, 14.895], [5.361, 3.81, 23.566], [7.949, 2.061, 22.458], [8.18, 5.582, 20.28], [0.216, 5.814, 19.826], [1.584, 3.812, 22.175], [5.442, 9.165, 19.765], [3.181, 0.15, 18.245], [9.361, 7.311, 21.969], [6.833, 0.311, 22.171], [8.305, 0.139, 18.326], [5.369, 8.925, 16.709], [7.243, 2.038, 18.583], [0.108, 3.812, 23.564], [6.682, 9.0, 18.169], [2.697, 5.564, 22.458], [1.253, 5.565, 23.982], [9.365, 0.316, 21.974], [0.466, 6.194, 17.041], [4.111, 7.31, 21.974], [6.506, 2.059, 23.985], [4.5, 0.22, 16.501], [8.847, 2.051, 20.132], [0.664, 0.696, 18.73], [9.536, 0.103, 19.897], [2.838, 10.07, 15.474], [5.852, 0.557, 18.035], [7.544, 3.537, 13.969], [0.924, 3.601, 18.791], [0.108, 7.312, 23.556], [5.77, 6.922, 18.69], [1.58, 7.313, 22.164], [4.064, 9.06, 23.931], [7.947, 9.061, 22.45], [4.143, 7.466, 19.83], [8.203, 9.041, 20.349], [6.831, 7.312, 22.163], [1.255, 9.059, 23.981], [9.406, 7.338, 19.95], [9.312, 9.063, 23.926], [4.062, 5.565, 23.936], [5.908, 3.823, 17.855], [5.32, 8.182, 13.913], [2.996, 1.953, 20.269], [3.643, 5.772, 11.275], [9.361, 0.257, 16.102], [7.188, 5.598, 18.388], [6.565, 1.585, 13.208], [2.836, 8.993, 20.326], [0.487, 8.81, 16.909], [8.002, 5.68, 13.135], [2.917, 0.986, 13.688], [4.713, 0.572, 19.974], [10.362, 0.956, 10.993], [7.944, 5.662, 16.287], [3.308, 4.731, 17.496], [6.105, 1.931, 20.163], [0.209, 8.873, 19.82], [2.078, 7.87, 15.578]]}, "structure_after_r2SCAN": {"cell_angstrom": [10.5, 10.5, 29.0], "elements": "O O Si O O O O Si Si O O Si O O O Si O O Si Si Si O O Si O O O Si O O Si Si O O O O O Si Si O O O Si Si O O Si O O Si O O O O O O O O O Si O Si Si O O O O Si Si O O Si Hf O O O Hf Hf O O O Hf O Hf O Hf Hf O O Hf Hf O O O O Hf O O O O Hf Hf O Hf Hf O O O O O O O O O Hf Hf Hf Hf O O O O O Hf O O Hf O O O O Hf O O O Hf Hf O O O Hf O O O Pb O O Pb Sc Pb O O Pb Pb Sc O O O O O Pb", "tags": "10001011101011000110110111110011001110110101000100010101111001010000100011221212111121222222212221121212211211221112122212211111111212221122122111111111111111111", "positions_angstrom": [[10.003, 3.258, 9.488], [0.514, 7.755, 7.81], [7.578, 5.099, 5.849], [5.448, 2.96, 7.203], [7.849, 10.206, 10.455], [6.96, 9.418, 5.631], [9.475, 8.473, 11.749], [9.094, 4.512, 9.981], [2.566, 0.611, 9.131], [1.35, 4.02, 5.264], [1.028, 9.779, 12.606], [0.034, 3.964, 6.249], [1.328, 1.581, 8.932], [0.822, 1.689, 13.541], [3.249, 5.728, 5.494], [6.077, 6.374, 8.102], [7.47, 6.648, 5.275], [9.692, 5.922, 9.362], [10.337, 1.699, 9.514], [3.808, 7.034, 6.259], [6.231, 3.423, 10.084], [7.601, 3.994, 9.481], [5.039, 7.69, 5.43], [4.799, 4.534, 16.871], [10.527, 7.92, 14.201], [7.076, 9.216, 12.803], [6.34, 1.81, 10.222], [5.334, 5.778, 11.191], [6.71, 7.757, 7.535], [0.316, 5.029, 7.44], [6.558, 0.284, 9.623], [10.644, 0.692, 12.537], [4.504, 6.445, 7.633], [2.979, 3.756, 7.336], [3.076, 8.279, 18.025], [2.915, 0.253, 10.667], [9.05, 4.608, 11.557], [4.164, 3.02, 8.16], [0.36, 8.294, 12.64], [9.082, 0.287, 12.882], [4.05, 3.232, 5.012], [1.832, 6.226, 9.463], [5.555, 2.891, 5.596], [8.307, 9.648, 11.937], [9.461, 0.794, 8.443], [3.743, 1.508, 8.568], [9.966, 0.881, 6.913], [5.301, 9.868, 10.074], [0.534, 10.145, 6.6], [2.902, 4.169, 5.744], [2.411, 9.718, 8.34], [5.972, 6.239, 9.724], [6.595, 4.036, 5.084], [5.917, 4.222, 11.486], [0.008, 2.388, 6.636], [4.201, 9.625, 12.597], [6.008, 6.657, 12.331], [3.367, 8.181, 10.475], [1.379, 7.211, 11.931], [0.559, 6.25, 8.451], [9.084, 4.483, 5.683], [4.005, 9.565, 11.009], [1.488, 8.949, 7.254], [4.782, 3.791, 9.412], [8.576, 0.774, 6.103], [6.12, 1.372, 5.421], [6.996, 5.216, 7.384], [7.029, 0.372, 6.357], [2.532, 6.844, 10.802], [2.605, 8.134, 6.368], [6.599, 0.377, 7.982], [6.583, 7.89, 5.911], [2.576, 2.823, 18.412], [3.333, 6.611, 20.082], [6.939, 6.346, 23.849], [2.02, 1.098, 22.043], [2.126, 6.355, 18.437], [3.131, 9.845, 22.325], [4.113, 3.04, 16.931], [9.797, 4.597, 21.844], [8.709, 4.608, 18.192], [7.459, 4.603, 15.84], [5.468, 4.916, 15.455], [9.984, 4.756, 19.71], [4.497, 2.848, 23.813], [9.699, 7.968, 16.185], [0.544, 1.095, 23.43], [4.55, 1.099, 21.849], [9.745, 2.848, 23.804], [3.134, 2.848, 22.334], [8.381, 6.346, 22.321], [9.744, 6.351, 23.8], [6.94, 9.841, 23.849], [7.938, 2.773, 16.344], [1.688, 2.846, 23.857], [5.795, 1.093, 23.434], [4.547, 4.595, 21.85], [8.704, 8.11, 18.118], [8.524, 9.625, 16.113], [7.266, 4.594, 22.042], [2.093, 10.061, 18.391], [5.794, 8.093, 23.427], [5.44, 1.807, 14.603], [5.795, 4.594, 23.435], [8.383, 2.845, 22.327], [8.534, 6.344, 20.15], [0.566, 6.553, 19.777], [2.017, 4.596, 22.044], [5.858, 9.877, 19.567], [3.538, 0.925, 18.049], [9.794, 8.095, 21.838], [7.267, 1.095, 22.04], [8.677, 0.905, 18.22], [5.704, 9.677, 16.425], [7.562, 2.742, 18.459], [0.542, 4.596, 23.432], [7.039, 9.738, 17.867], [3.131, 6.348, 22.327], [1.686, 6.349, 23.851], [9.798, 1.1, 21.842], [0.753, 6.978, 17.041], [4.545, 8.094, 21.843], [6.94, 2.842, 23.853], [4.83, 0.992, 16.282], [9.153, 2.823, 20.025], [1.04, 1.478, 18.599], [9.921, 0.879, 19.773], [3.182, 10.716, 15.344], [6.214, 1.24, 17.811], [7.8, 4.259, 13.982], [1.246, 4.351, 18.699], [0.542, 8.095, 23.424], [6.055, 7.655, 18.451], [2.014, 8.096, 22.032], [4.497, 9.844, 23.799], [8.381, 9.845, 22.319], [4.521, 8.256, 19.678], [8.639, 9.819, 20.249], [7.265, 8.095, 22.032], [1.689, 9.843, 23.849], [9.781, 8.116, 19.823], [9.746, 9.847, 23.795], [4.495, 6.349, 23.805], [6.217, 4.574, 17.768], [5.544, 8.293, 13.942], [3.347, 2.707, 20.112], [3.692, 5.798, 11.282], [9.725, 1.016, 16.018], [7.514, 6.378, 18.316], [7.038, 2.33, 13.186], [3.262, 9.825, 20.157], [0.841, 9.585, 16.746], [8.303, 6.139, 12.864], [3.216, 1.306, 13.377], [5.014, 1.226, 19.794], [10.431, 1.108, 10.987], [8.266, 6.455, 16.154], [3.574, 5.41, 17.426], [6.374, 2.622, 19.968], [0.596, 9.63, 19.641], [2.426, 8.546, 15.505]]}, "run_times": ["melt and quench of 2 cells with the learned potential PET-MAD, 64 runs (161 atoms): 2,574 to 8,389 s each on 4 vCPUs (AMD EPYC, Intel Xeon).", "r²SCAN relaxation, 128 runs (161 atoms): 114 to 1,259 s each on 16 vCPUs (AMD EPYC, Intel Xeon).", "HSE06 single point, 4 runs (161 atoms): 429 to 962 s each on 16 vCPUs (AMD EPYC, Intel Xeon)."]}